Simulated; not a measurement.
{"fragment": "Ir(CH2CHCH2)2(CH2CHCH)", "formula": "IrC9H14", "face": "IrAl(110)", "about": "Part of a network of reactions for the thermal atomic layer deposition of IrAl on itself. The slab was cut from the crystal at rev-vdW-DF2's lattice (a = 3.006 Å), and is 6.5 Å thick, with its lowest 50% of atoms held and Al and Ir outermost. In rev-vdW-DF2 it had the lowest surface energy, by only 1 to 3%, of 8 endings of 5 low-index faces that aren't polar, each in its smallest cell, at chemical potentials midway between those of the film's equilibria with its two neighbouring solids. In rev-vdW-DF2's tests of this slab with Cl, CO and an adatom, a finer k-mesh than the energies' moved an energy of adsorption by up to 0.04 eV (2.2%), a wider cell (where the site was the same) by 0.02 eV (1.0%), and more held layers by 0.08 eV (4.1%), where the percentages are of those energies' mean size.", "method": "Plane-wave PAW DFT. rev-vdW-DF2 made the structures and vibrations, from starts that learned potentials proposed, and r²SCAN+rVV10, optB88-vdW and RPBE are single points on those structures. optB88-vdW is close kin to rev-vdW-DF2, so their agreement shows little, and RPBE has no dispersion, so it binds large fragments too weakly. A star marks what is adsorbed. Each fragment is alone in its cell on a clean face, where a film that grows is crowded and rough. Energies are electronic, with no zero-point energy unless they say so. The slab is Al56Ir56, with its lowest 56 atoms held, in a cell of 1.79 nm² by 25 Å, with a dipole correction. Its k-mesh is 2×2 shifted for structures and 2×2 shifted for energies, which are extrapolated from a Gaussian smearing of 0.2 eV. Each energy had a search for lower electronic states. rev-vdW-DF2's also tested for a magnet, and the other methods have spin only where it found one. Free molecules and solids were relaxed in rev-vdW-DF2 too, in cells and meshes of their own, and each method has one cutoff for them and the slab. Atoms count as bonded within 1.22 times the sum of their covalent radii plus 0.1 Å, and hollows of different stacking aren't told apart. Wavenumbers are with the slab held still, so by the reduced mass the stretch of a bond to one of its atoms is too low, by up to about half where that atom is much the lighter.", "search": "The learned potential PET-MAD relaxed 112 starts, which were made by docking it at random sites. It then tried 96 changes to the lowest. Another learned potential relaxed 144 more starts. DFT relaxed 5 of the proposed structures. Its state came from none of those searches' starts, but from a second search or a saddle's descent.", "known_errors": ["Against 9 binding energies of H, O and small molecules on Ru, Rh and Ir, derived from measurements, the mean absolute error was 0.33 eV (29% of the mean size) in rev-vdW-DF2, 0.49 (43%) in r²SCAN+rVV10, 0.33 (29%) in optB88-vdW and 0.29 (25%) in RPBE. In rev-vdW-DF2, all of them were too strong. RPBE's error is mostly that of NH₃ and two alkanes, which it binds too weakly or not at all. In rev-vdW-DF2, 7 differences between them of over 0.2 eV (0.61 on average) were 25% off, and 100% had the right sign. So rev-vdW-DF2 missed our pass mark (0.2 eV and 25%, with differences under 50% off and 85% right in sign). Trends between faces are barely tested. No measured case had a halogen, a precursor or a large ligand, or was on Mo or a compound.", "In all 26 whole reactions that were checked against tabulated enthalpies (of metal halides, carbonyls and RuO₄), all four methods put the way from the gaseous precursor to the film too far uphill, by a mean 1.6 to 1.9 eV a molecule (47% to 57% of the mean size). Their spread doesn't show this error, and how it's shared among the steps is unknown.", "A random 75 early fragments were searched again, about three times as hard and from another seed. In rev-vdW-DF2 that found a state over 0.1 eV lower (3% of a mean formation energy) in 6 of them, by at most 0.8 eV. The larger ones among them had had about 50 to 65 starts on PET-MAD, where later ones have 112."], "first_starts_that_became_something_else_on_PET-MAD": {"Ir(CH2CHCH2)2(CH2CHC)* + H*": 3, "Ir(CH2CHCH2)(CH2CHCH)2* + H*": 3, "Ir(CH2CHCH2)(CH2CCH2)(CH2CHCH)* + H*": 2, "Ir(CH2CHCH2)2(CHCHCH)* + H*": 1}, "formation_energy_eV": {"reaction": "Ir(solid) + 9 CH4(g) → Ir(CH2CHCH2)2(CH2CHCH)* + 11 H2(g)", "rev-vdW-DF2": 7.62, "r²SCAN+rVV10": 8.19, "optB88-vdW": 7.75, "RPBE": 10.94, "range": "3.32 eV, 38% of their mean size (0.57 eV without RPBE)", "signs": "agree"}, "in_rev-vdW-DF2": {"bonded": "Ir to 2 Al and 2 Ir; C to 1 Ir (×6)", "bonds_to_the_slab_Å": {"Ir1–Al(s)": [2.38, 2.54], "Ir1–Ir(s)": [2.85, 2.91], "C2–Ir(s)": [2.2], "C5–Ir(s)": [2.22], "C13–Ir(s)": [2.28], "C15–Ir(s)": [2.21], "C18–Ir(s)": [2.06], "C22–Ir(s)": [2.17]}, "own_bonds_Å": {"C2–C5": 1.44, "Ir1–C7": 2.12, "C5–C7": 1.5, "Ir1–C10": 2.15, "C10–C13": 1.5, "C13–C15": 1.43, "Ir1–C18": 2.14, "Ir1–C20": 2.31, "C18–C20": 1.41, "C20–C22": 1.5}, "bader_charge_e": -1.47, "bader_charges_e": {"Ir1": -0.45, "C2": -0.15, "C5": -0.1, "C7": -0.12, "C10": -0.09, "C13": -0.08, "C15": -0.16, "C18": -0.27, "C20": -0.09, "C22": -0.12}, "work_function_eV": {"clean": 5.18, "with_it": 4.46}, "d_band_centre_of_the_bonded_atoms_when_clean_eV": -1.7, "largest_move_of_a_slab_atom_Å": 0.2, "wavenumbers_cm-1": "78 95 112 120 139 159 179 210 220 235 266 293 310 317 386 388 399 435 439 444 524 540 577 608 640 685 727 798 799 804 900 902 909 913 926 946 975 987 1023 1029 1061 1069 1084 1096 1153 1158 1166 1185 1222 1240 1319 1327 1367 1375 1401 1410 1428 1435 2803 2884 2919 2942 2954 2954 2968 2984 2985 2994 3000 3019 3051 3064", "poses_and_their_eV_above_it_on_the_structures_mesh": [["Ir to 2 Al and 2 Ir; C to 1 Ir (×6)", 0.0], ["Ir to 2 Al and 2 Ir; C to 1 Ir (×5)", 0.4], ["Ir to 2 Al and 2 Ir; C to 1 Ir (×5)", 0.54], ["Ir to 1 Al and 2 Ir; C to 1 Ir (×5)", 0.6], ["Ir to 2 Al and 2 Ir; C to 1 Ir (×4); C to 1 Al", 0.69]], "structure_Å": "Ir1 0.00 0.00 1.75; C2 4.45 -0.21 2.05; H3 4.54 -1.25 2.38; H4 5.30 0.42 2.34; C5 3.15 0.39 2.04; H6 3.09 1.45 2.32; C7 1.96 -0.42 2.45; H8 2.24 -1.49 2.50; H9 1.65 -0.12 3.48; C10 -0.38 -1.85 2.78; H11 -0.80 -1.54 3.76; H12 0.57 -2.37 2.96; C13 -1.34 -2.80 2.14; H14 -2.40 -2.58 2.33; C15 -1.01 -4.19 2.03; H16 -0.02 -4.50 2.39; H17 -1.80 -4.91 2.24; C18 -1.26 1.72 1.95; H19 -0.74 2.44 2.59; C20 -2.04 0.72 2.58; H21 -1.99 0.70 3.68; C22 -3.28 0.09 2.03; H23 -3.43 -0.91 2.47; H24 -4.13 0.68 2.43; Al(s) 1.42 1.04 -0.09; Al(s) -1.16 -0.86 -0.15; Ir(s) 1.40 -1.66 -0.18; Ir(s) -1.10 1.86 -0.10; Ir(s) 3.86 0.10 -0.05; Ir(s) -1.11 -3.43 -0.04; Ir(s) -3.56 0.11 -0.12"}, "run_times": ["a search for a fragment's poses with the learned potential PET-MAD (136 atoms): 1,008 s on 16 vCPUs (Intel Xeon).", "relaxations with a learned potential, and not DFT (136 atoms): 36 s on one shared H100.", "rev-vdW-DF2 relaxation of a slab, 6 runs (112 to 136 atoms): 81 to 641 s each on 16 vCPUs (AMD EPYC, AMD EPYC 9755).", "rev-vdW-DF2 single point on a slab, with a search for lower electronic states, 3 runs (112 to 136 atoms): 57 to 796 s each on 16 vCPUs (AMD EPYC, AMD EPYC 9755).", "r²SCAN+rVV10 single point on a slab, with a search for lower electronic states, 2 runs (112 to 136 atoms): 245 to 404 s each on 16 vCPUs (AMD EPYC, AMD EPYC 9755).", "optB88-vdW single point on a slab, with a search for lower electronic states, 2 runs (112 to 136 atoms): 75 to 128 s each on 16 vCPUs (AMD EPYC, AMD EPYC 9755).", "RPBE single point on a slab, with a search for lower electronic states, 2 runs (112 to 136 atoms): 50 to 90 s each on 16 vCPUs (AMD EPYC, AMD EPYC 9755).", "rev-vdW-DF2 force constants of an adsorbate by finite differences in the DFT code, 4 runs (136 atoms): 2,127 to 2,595 s each on 16 vCPUs (AMD EPYC 9755)."]}